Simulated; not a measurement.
{"formula": "Sc3Cu2Ag3", "space_group": "P-62m", "property": "relaxed structure and formation energy", "method": {"name": "r²SCAN", "program": "dft", "known_error": "On alloys and other crystals with few anions or none in our tests, it missed measured formation enthalpies by 0.05 eV per atom and volumes by 1.5% on average. Its competing phases and elements may have used any of our builds. Put on one zero, their energies agreed within 0.13 meV per atom in nine of ten, but about one magnetic run in fifty ended in another state."}, "notes": ["A learned potential took the relaxation's first steps, and DFT finished it. No distortion of lower symmetry was looked for, except any that an order of spins or orbitals brings, so the crystal may be unstable against one.", "The hull is built from a list of measured and predicted phases of these elements, in the same method. Most of those were relaxed by a learned potential and then loosely by DFT, which in a few left the potential's cell as it was.", "In our tests the cohesive energies of 22 transition metals missed by 0.4 eV per atom on average, and a compound carries its elements' errors in proportion.", "The states at the Fermi level are averaged over about 0.1 eV.", "The formation energy is relative to hcp Sc (ferromagnetic in r²SCAN, unlike the real metal; the moments lower that metal by about 40 meV per Sc atom), fcc Cu and fcc Ag.", "Our list of phases has no other structure of this formula, so none was compared."], "structure": {"cell": {"a": 7.05, "c": 3.341}, "sites": [["Sc", "3f", 0.4125, 0, 0], ["Cu", "2d", "1/3", "2/3", 0.5], ["Ag", "3g", 0.7652, 0, 0.5]], "relaxed_in": "r²SCAN", "before_relaxation": {"source": "a calculated one from the Alexandria database", "space_group": "P-62m", "cell": {"a": 7.172, "c": 3.306}, "sites": [["Sc", "3f", 0.4111, 0, 0], ["Cu", "2d", "1/3", "2/3", 0.5], ["Ag", "3g", 0.7642, 0, 0.5]]}}, "values": {"formation_energy_eV_per_atom": -0.23, "energy_above_hull_meV_per_atom": 48, "cohesive_energy_eV_per_atom": 3.79, "band_gap_eV": 0.0, "states_at_fermi_level_per_eV_per_atom": 0.54, "unenhanced_sommerfeld_coefficient_mJ_per_K2_per_mol_of_atoms": 1.27, "density_g_per_cm3": 6.76, "volume_Å3_per_atom": 17.98, "magnetic_order": "none", "dimensions_of_bonding": 3, "is_polar": false, "nearest_neighbours_Å": {"Sc–Cu": 2.7, "Cu–Ag": 2.76}, "neighbours": {"Sc": "4 Cu at 2.70 Å, 6 Ag (2 at 3.00 and 4 at 3.03 Å) and 2 Sc at 3.34 Å", "Cu": "6 Sc at 2.70 Å and 3 Ag at 2.76 Å", "Ag": "2 Cu at 2.76 Å, 4 Ag (2 at 2.87 and 2 at 3.34 Å) and 6 Sc (2 at 3.00 and 4 at 3.03 Å)"}, "shortest_distances_of_other_pairs_Å": {"Cu–Cu": 3.34}, "lowest_mixture_of_other_formulas": [{"formula": "ScAg2", "space_group": "I4/mmm", "share_of_atoms": 0.562, "formation_energy_eV_per_atom": -0.292, "structure_is_from": "the Materials Project"}, {"formula": "ScCu", "space_group": "Pm-3m", "share_of_atoms": 0.25, "formation_energy_eV_per_atom": -0.27, "structure_is_from": "the Materials Project"}, {"formula": "ScCu2", "space_group": "I4/mmm", "share_of_atoms": 0.188, "formation_energy_eV_per_atom": -0.245, "structure_is_from": "the Materials Project"}], "energy_above_that_mixture_meV_per_atom": 48}, "notes_on_the_results": {"notes": ["No lower state came from starting with parallel or opposed spins."]}, "run_times": {"relaxation_and_ground_state": ["The learned potential PET-MAD, first guess at the structure, which DFT may not use (8 atoms): 11 s on 4 vCPUs (AMD EPYC).", "r²SCAN single point, 11 runs: from 10 s (8 atoms, 300 k-points, light settings) to 41 s (16 atoms, 150 k-points, spin-polarised, light settings) on 4 vCPUs, summing to 3.5 min.", "r²SCAN single point, 3 runs (16 atoms, spin-polarised, light settings): from 17 s (216 k-points) to 27 s (198 k-points) on 16 vCPUs (AMD EPYC), summing to 68 s.", "r²SCAN relaxation (8 atoms, 297 k-points, 6 steps): 22 s on 4 vCPUs (AMD EPYC).", "r²SCAN single point with band energies (8 atoms, 432 k-points, bands at 162 k-points): 27 s on 4 vCPUs (AMD EPYC).", "Together these used 36 vCPU-minutes."]}}